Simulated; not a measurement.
{"step": "SiHCl3* → SiHCl2* + Cl*", "face": "Ru(0001)", "about": "Part of a network of reactions for the thermal atomic layer deposition of Ru on itself. The slab was cut from the crystal at rev-vdW-DF2's lattice (a = 2.711, c = 4.276 Å), and is 6.4 Å thick, with its lowest 50% of atoms held. In rev-vdW-DF2's tests of this slab with Cl, CO and an adatom, a finer k-mesh than the energies' moved an energy of adsorption by up to 0.01 eV (0.5%), a wider cell (where the site was the same) by 0.01 eV (0.6%), and more held layers by 0.07 eV (3.3%), where the percentages are of those energies' mean size.", "method": "Plane-wave PAW DFT in our DFT code. rev-vdW-DF2 made the structures and vibrations, from starts that learned potentials proposed, and r²SCAN+rVV10, optB88-vdW and RPBE are single points on those structures. optB88-vdW is close kin to rev-vdW-DF2, so their agreement shows little, and RPBE has no dispersion, so it binds large fragments too weakly. A star marks what is adsorbed. Each fragment is alone in its cell on a clean face, where a film that grows is crowded and rough. Energies are electronic, with no zero-point energy unless they say so. The slab is Ru64, with its lowest 32 atoms held, in a cell of 1.02 nm² by 25 Å, with a dipole correction. Its k-mesh is 2×2 shifted for structures and 3×3 shifted for energies, which are extrapolated from a Gaussian smearing of 0.2 eV. Each energy had a search for lower electronic states. rev-vdW-DF2's also tested for a magnet, and the other methods have spin only where it found one. Wavenumbers are with the slab held still, so by the reduced mass the stretch of a bond to one of its atoms is too low, by up to about half where that atom is much the lighter. Reactants and products are each at their lowest found, and apart, from runs that aren't among those timed here. For a metal complex that any cycle doses, a whole silane, H2, O2, O3 and N2O, that is only among the forms in which it lands from the gas. Free molecules and solids were relaxed in rev-vdW-DF2 too, in cells and meshes of their own, and each method has one cutoff for them and the slab. Atoms count as bonded within 1.22 times the sum of their covalent radii plus 0.1 Å, and hollows of different stacking aren't told apart.", "search": "The learned potential PET-MAD began 18 scans and 40 guesses with the bonds half made, and refined the lowest, which it also tried at 24 other places. Another learned potential climbed from 32 copies of the lowest tops. DFT tried 3 of the lowest paths, and a lower one may exist. Moves between sites and conformers are taken to be faster than the step. One calculator jumped between all these structures, which is the likely cause of any warning on its trajectory's energy.", "known_errors": ["Against 15 barriers of small molecules on Ru, Rh, Ir and NiAl, derived from measurements (three are those of functionals that match molecular beams, one of them RPBE), the mean absolute error was 0.41 eV (46% of the mean size) in rev-vdW-DF2, 0.50 (55%) in r²SCAN+rVV10, 0.35 (39%) in optB88-vdW and 0.16 (18%) in RPBE. On average rev-vdW-DF2 put the 7 from the gas 0.56 eV (77%) too low, the 5 splittings on the surface 0.29 eV (31%) too low and the 3 recombinations 0.28 eV (22%) too high. In rev-vdW-DF2, 29 differences between them of over 0.2 eV (0.87 on average) were 58% off, and 86% had the right sign. So rev-vdW-DF2 missed our pass mark (0.2 eV and 25%, with differences under 50% off and 85% right in sign). RPBE met it. Trends between faces are barely tested. No measured case had a halogen, a precursor or a large ligand, or was on Mo or a silicide.", "A random 162 steps were searched again on PET-MAD alone, about three times as hard and from another seed. In rev-vdW-DF2 its top was over 0.1 eV lower (about 14% of a typical barrier) in 24, and that much higher in 11. Only 10 of the lower ones were converged saddles that lead to the products, and those were at most 0.5 eV lower.", "As a test of the program alone, VASP made r²SCAN+rVV10 single points on the same structures for 1099 steps of smaller fragments without spin. Its barriers differed from our DFT code's by a mean 0.004 eV (0.6% of their mean size), and by at most 0.03."], "outcome": "The top is a saddle that was converged on DFT's forces, with a negative curvature along its mode. DFT relaxations from its two sides gave the structures before and after it. Those could stop at 0.05 eV/Å, so either may be a shelf and no true minimum. The saddle's mode hardly changes the reacting Cl–Si distance, so it's mainly another motion, such as a turn, a slide or an approach to the slab.", "top_above_the_reactants_eV": {"rev-vdW-DF2": 0.18, "r²SCAN+rVV10": 0.19, "optB88-vdW": 0.24, "RPBE": 0.26, "range": "0.08 eV, 37% of their mean size (0.06 eV without RPBE)"}, "top_above_the_free_molecule_eV": {"rev-vdW-DF2": -0.38, "r²SCAN+rVV10": -0.64, "optB88-vdW": -0.36, "RPBE": 1.02, "range": "1.66 eV, 277% of their mean size (0.28 eV without RPBE)", "signs": "differ, but only by RPBE's"}, "reaction_energy_eV": {"rev-vdW-DF2": -2.79, "r²SCAN+rVV10": -2.99, "optB88-vdW": -2.57, "RPBE": -2.73, "range": "0.42 eV, 15% of their mean size (0.42 eV without RPBE)", "signs": "agree"}, "rates": {"about": "By transition-state theory, at kT/h over the highest in free energy of the top and the two sides, with no tunnelling, diffusion or count of equivalent paths. Where two fragments meet, a constant is per site, and is to be multiplied by both coverages. The adsorbate's atoms vibrate harmonically on a rigid slab, with imaginary modes and those under 50 cm⁻¹ raised to that, which understates the entropy of what is loosely bound.", "°C": [200, 300, 400], "forward": {"rev-vdW-DF2_zero_point_change_to_the_top_eV": -0.01, "rev-vdW-DF2_prefactor_over_the_top_at_300_°C_per_s": "3.2e+12", "log10_rate_constant_per_s": {"rev-vdW-DF2": [10.6, 11.0, 11.2], "r²SCAN+rVV10": [10.6, 10.9, 11.2], "optB88-vdW": [10.0, 10.4, 10.8], "RPBE": [9.8, 10.2, 10.6], "range": [0.8, 0.8, 0.6], "range_without_RPBE": [0.6, 0.6, 0.4]}}, "backward": {"rev-vdW-DF2_zero_point_change_to_the_top_eV": 0.06, "rev-vdW-DF2_prefactor_over_the_top_at_300_°C_per_s": "1.3e+13", "log10_rate_constant_per_s": {"rev-vdW-DF2": [-19.1, -13.5, -9.6], "r²SCAN+rVV10": [-21.3, -15.3, -11.1], "optB88-vdW": [-17.4, -12.1, -8.4], "RPBE": [-19.4, -13.7, -9.7], "range": [3.9, 3.2, 2.7], "range_without_RPBE": [3.9, 3.2, 2.7]}}, "from_the_gas": {"about": "Of an ideal gas that is trapped at every collision, and then either leaves or takes this step, on 15 sites a nm².", "collisions_per_site_and_s_at_10_Pa": [6900.0, 6300.0, 5800.0], "log10_chance_per_collision": {"rev-vdW-DF2": [-0.4, -0.8, -1.1], "r²SCAN+rVV10": [0.0, 0.0, -0.1], "optB88-vdW": [-0.6, -1.0, -1.2], "RPBE": [-15.2, -13.1, -11.6], "range": [15.2, 13.1, 11.5], "range_without_RPBE": [0.6, 1.0, 1.1]}}}, "in_rev-vdW-DF2": {"apart": {"SiHCl3*": "Cl to 1 Ru (×3)", "Cl*": "Cl to 3 Ru", "SiHCl2*": "Cl to 1 Ru; Si to 3 Ru; H to 1 Ru"}, "along_the_path": {"before": {"eV_against_the_top_on_the_structures_mesh": -0.19, "parting_Cl1–Si2_Å": 2.06, "bonded": "Cl to 1 Ru (×3)"}, "top": {"eV_against_the_top_on_the_structures_mesh": 0.0, "parting_Cl1–Si2_Å": 2.1, "bonded": "Cl to 1 Ru (×3)"}, "after": {"eV_against_the_top_on_the_structures_mesh": -2.55, "parting_Cl1–Si2_Å": 3.04, "bonded": "Cl to 3 Ru (×2); Si to 3 Ru; Cl to 1 Ru"}}, "at_the_top": {"bonds_to_the_slab_Å": {"Cl1–Ru(s)": [2.55], "Cl4–Ru(s)": [2.56], "Cl5–Ru(s)": [2.55]}, "own_bonds_Å": {"Cl1–Si2": 2.1, "Si2–H3": 1.48, "Si2–Cl4": 2.1, "Si2–Cl5": 2.1}, "bader_charge_e": -0.13, "bader_charges_e": {"Cl1": -0.69, "Si2": 2.57, "H3": -0.62, "Cl4": -0.69, "Cl5": -0.7}, "work_function_eV": {"clean": 5.3, "with_it": 4.45}, "d_band_centre_of_the_bonded_atoms_when_clean_eV": -1.46, "largest_move_of_a_slab_atom_Å": 0.07, "wavenumbers_cm-1": "165i 35 36 44 88 89 135 137 155 344 494 496 810 811 2175", "structure_Å": "Cl1 0.00 0.00 2.57; Si2 -0.01 2.07 2.89; H3 -0.01 2.08 4.37; Cl4 -1.80 3.11 2.57; Cl5 1.79 3.11 2.57; Ru(s) -0.01 0.49 0.06; Ru(s) -1.39 2.88 0.06; Ru(s) 1.37 2.88 0.06"}}, "notes": ["SiHCl3* is taken as it lands from the gas, with no full bond from its Si to the slab. A form with one may be much lower, and may be the one in which it lands on another face.", "Past the top further bonds part, to give SiHCl* + 2 Cl*, so the path doesn't end at the equation's products, and any backward rate follows only from detailed balance.", "In RPBE the reactant lies above the free molecule at this structure, so that method's rates here mean little."], "doubts": ["Some of these results are doubtful; see the notes after them."], "notes_on_the_results": {"doubts": ["On PET-MAD the molecule broke as it landed in 51 of 112 tries, so it probably also has a faster way to split than this one."]}, "run_times": ["a search for a fragment's poses with the learned potential PET-MAD (69 atoms): 485 s on 16 vCPUs (Intel Xeon).", "a search for a step's saddles with the learned potential PET-MAD (69 atoms): 994 s on 16 vCPUs (Intel Xeon).", "rev-vdW-DF2 search for a saddle and its ends in our DFT code, with the learned potential PET-MAD choosing the steps, 2 runs (69 atoms): 442 to 976 s each on 16 vCPUs (AMD EPYC).", "rev-vdW-DF2 relaxation of a slab in our DFT code (64 atoms): 29 s on 16 vCPUs (AMD EPYC).", "rev-vdW-DF2 single point on a slab in our DFT code, with a search for lower electronic states, 3 runs (64 to 69 atoms): 18 to 358 s each on 16 vCPUs (AMD EPYC, Intel Xeon).", "r²SCAN+rVV10 single point on a slab in our DFT code, with a search for lower electronic states, 2 runs (64 to 69 atoms): 115 to 166 s each on 16 vCPUs (AMD EPYC).", "optB88-vdW single point on a slab in our DFT code, with a search for lower electronic states, 2 runs (64 to 69 atoms): 35 to 49 s each on 16 vCPUs (AMD EPYC).", "RPBE single point on a slab in our DFT code, with a search for lower electronic states, 2 runs (64 to 69 atoms): 31 to 52 s each on 16 vCPUs (AMD EPYC).", "searches for saddles and their ends with a learned potential, and not DFT (69 atoms): 17 s on one shared H100.", "rev-vdW-DF2 force constants of an adsorbate by finite differences in our DFT code (69 atoms): 1,437 s on 16 vCPUs (Intel Xeon)."]}